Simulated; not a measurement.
{"formula": "BaMnO3", "space_group": "P6_3/mmc", "property": "relaxed structure and ground state", "method": {"name": "optB86b-vdW", "program": "VASP 6.6.1", "in_general": "The crystal is relaxed with density functional theory in VASP, a plane-wave PAW code, using optB86b-vdW, a nonlocal van der Waals functional, with spin. DFT starts from a learned potential's guess (PET-MAD or PET-OMat) where that lies near the starting structure, and from the starting structure too where the guess goes far. A few collinear magnetic orders are tried wherever a moment survives, and the relaxation keeps the starting symmetry unless such an order lowers it. All this is at 0 K, for perfectly ordered crystals, without zero-point energy, spin–orbit coupling or a Hubbard U. VASP gives the energies, forces and stresses, and our own optimiser moves the atoms and the cell, with the stress corrected for the finite cutoff.", "caveats": ["This functional's exchange is a GGA's, which makes a magnetic insulator's gap far too narrow, or closes it. In our test rev-vdW-DF2 gave NiCl₂ 1.0 eV, where HSE06 gave 4.2."]}, "notes": ["This functional's exchange is a GGA's, which makes a magnetic insulator's gap far too narrow, or closes it. In our test rev-vdW-DF2 gave NiCl₂ 1.0 eV, where HSE06 gave 4.2."], "values": {"volume_Å3_per_atom": 13.32, "density_g_per_cm3": 5.99, "formation_energy_eV_per_atom": -2.538, "band_gap_eV": 1.75, "least_direct_gap_eV": 1.95, "magnetic_order": "antiferromagnetic", "net_spin_moment_μB_per_formula_unit": 0.0, "largest_atomic_spin_moment_μB": 2.17}, "structure": {"cell": {"a": 5.68, "c": 4.768}, "sites": [["Ba", "2c", "1/3", "2/3", 0.25], ["Mn", "2a", 0, 0, 0], ["O", "6h", 0.8495, 0.699, 0.25]], "relaxed_in": "optB86b-vdW", "starting_structure": "a calculated one from the Materials Project", "before_relaxation": {"space_group": "P6_3mc", "cell": {"a": 5.721, "c": 4.882}, "sites": [["Ba", "2b", "1/3", "2/3", 0], ["Mn", "2a", 0, 0, 0.2344], ["O", "6c", 0.1477, 0.8523, 0.4842]]}}, "measured": ["Measured at an unlisted temperature: a = 5.699 Å and c = 4.815 Å (Cussen and Battle, Chemistry of Materials 12, 831, 2000; COD 4002228). The relaxed volume is 1.6% smaller. In the measured cell, the relaxed fractional coordinates put every atom within 0.01 Å of its measured place."], "notes_on_the_results": {"notes": ["Relaxed BaMnO₃: space group P6_3/mmc, 10 atoms in the primitive cell, 13.32 Å³ per atom, 5.99 g/cm³", "The crystal began in space group P6_3mc with 10 atoms in the primitive cell, and ended within 0.03 Å of this higher symmetry.", "Neighbours: Ba has 12 O (6 at 2.84 and 6 at 2.99 Å) [BaO₁₂ anticuboctahedron]. Mn has 6 O at 1.90 Å and 2 Mn at 2.38 Å [MnO₆ octahedron, angles 85 to 95°]. O has 2 Mn at 1.90 Å (78° apart) and 4 Ba (2 at 2.84 and 2 at 2.99 Å). The shortest Ba–Mn distance is 3.49 Å.", "DFT ends in this structure both from the starting structure and from a learned potential's guess.", "Formation energy: −2.538 eV per atom, from bcc Ba (space group Im-3m), antiferromagnetic γ-Mn (space group I4/mmm, not its usual form) and O₂ molecules.", "Magnetism: antiferromagnetic, with no net moment. Spins are opposed in all of the Mn–Mn pairs at 2.38 Å. The spins form alternating (102) layers, 2.1 Å apart. The moments within atomic spheres, whose radii are about 0.4 of each atom's shortest bond and so grow with it, are Mn ±2.17 μB.", "This is the lowest state found from 12 collinear starts. On the structure relaxed from parallel spins, rougher runs with fewer k-points give the states these energies in meV per Mn, by the share of Mn–Mn pairs that are opposed: this order (all at 2.44 Å and 2/3 at 5.67 Å), −242; all at 2.44 Å and none at 5.67 Å, −239; half at 2.44 Å and 2/3 at 5.67 Å, −132; half at 2.44 Å and none at 5.67 Å, −129; parallel, 0. With each relaxed and with the full k-points, this state lies 265 meV per Mn below parallel spins. The list leaves out further states, from −4.6 up.", "Band gap (optB86b-vdW): 1.75 eV, indirect. The least direct gap is 1.95 eV. That is in the zone of the magnetic cell, which is twice as large as the crystal's primitive cell and folds its bands."]}, "run_times": {"this_calculation": ["The learned potential PET-OMat, first guess at the structure, which DFT may not use (10 atoms): 10 s on 4 vCPUs (Intel Xeon).", "VASP, optB86b-vdW single point, 12 runs (10 atoms): from 30 s (80 k-points, light settings) to 2.2 min (6×6×6 k-mesh, spin-polarised) on 16 vCPUs, summing to 14 min.", "VASP, optB86b-vdW single point, 7 runs (20 atoms, spin-polarised, light settings): from 66 s (48 k-points) to 15 min (40 k-points) on 32 vCPUs, summing to 31 min.", "The learned potential PET-OMat, finite-difference Hessian to precondition DFT's relaxation, 7 runs: from 7 s (10 atoms) to 11 s (20 atoms) on 4 vCPUs (Intel Xeon), summing to 65 s.", "VASP, optB86b-vdW relaxation, 4 runs (10 atoms, spin-polarised): from 2.5 min (80 k-points, 3 steps) to 5.2 min (162 k-points, 3 steps) on 16 vCPUs (AMD EPYC), summing to 16 min.", "VASP, optB86b-vdW relaxation, 3 runs (20 atoms, spin-polarised): from 6.6 min (80 k-points, 3 steps) to 7.6 min (18 k-points, 5 steps) on 32 vCPUs (AMD EPYC), summing to 21 min.", "VASP, optB86b-vdW single point with band energies (20 atoms, 80 k-points, bands at 102 k-points, spin-polarised): 12 min on 32 vCPUs (Intel Xeon).", "Together these used 42 vCPU-hours."]}}